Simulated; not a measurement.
{"defect": "a vacancy of O", "passivant": "H", "place": "1.5 Å into the monoclinic HfO₂ from interface 1, monoclinic HfO₂(001) under amorphous SiO₂", "stack": "monoclinic HfO₂(001) on amorphous SiO₂", "series": ["the passivants of one O vacancy (at O129, a vacancy of O) in a stack of monoclinic HfO₂(001) on amorphous SiO₂, by the passivant", "H at the O vacancy of monoclinic HfO₂ in a stack of monoclinic HfO₂(001) on amorphous SiO₂, by its depth at interface 1, monoclinic HfO₂(001) under amorphous SiO₂"], "model": "The clean cell has 267 atoms and is 11.5 × 11.6 Å in the plane. It repeats 13 Å of monoclinic HfO₂ and 14 Å of amorphous SiO₂, with no vacuum. The periodic stack has 13 Å of monoclinic HfO₂(001), at its own lattice, and 14 Å of amorphous SiO₂, with two abrupt interfaces and no hydrogen. The glass was melted and quenched between the crystal's faces, with springs to keep the crystal whole, on the learned potential NEP89, and then annealed on the learned potential PET-MAD, while a restraint kept the layers from polarising along the normal. This one was chosen from 8 that r²SCAN relaxed, by their energies, gaps, built-in fields and odd coordinations. r²SCAN aged it by keeping whichever of 377 local disturbances lowered it, and relaxed its atoms and its period. It is one model of many possible local structures.", "method": "Plane-wave PAW DFT in our DFT code, with waves that fade out about a cutoff of 510 eV and end at 561, the one k-point (¼, ¼, ¼) and 0.01 eV of Gaussian smearing. The meta-GGA r²SCAN and the screened hybrid HSE06 each relaxed all the atoms, at a fixed lattice. The learned potential PET-MAD, which knows no charge, relaxed 36 starts of the bare defect and 44 with the passivant, and proposed their forms. Rough neutral single points, and then the relaxed states' orbitals, suggested which charges could be stable with the Fermi level between about -0.5 and 6.9 eV on HSE06's scale below. No charge past ±4 was tried, nor past ±2 in a cell that differs from the clean one only by an O atom or an added H. r²SCAN relaxed the likeliest forms, and any that were built by rule, with the charge +2, +1, 0, −1 or −2 when bare and +4, +3, +2, +1, 0 or −1 with the passivant. In each charge that the bare defect or the passivated one held, it also relaxed any new form among the lowest two that another learned potential found from those forms and 32 or more distortions. For the bare and the passivated defect that search had two rounds, whose starts and forms are counted together, repeats included. The second had more and other distortions, and handed up to twice as many forms to r²SCAN. Since the first binding energies suggested that the two cells had settled differently, each was then also started from the other's stable states, with the passivant taken out or put in as ions. HSE06 relaxed the lowest of them, and further starts. Each charge's lowest state was then solved again with a free spin and a search for lower electronic states. A charge counts only if it stays at the defect, and its periodic images are removed by this study's own solution of Komsa and Pasquarello's model for layered dielectrics. The single points are only of the charges that HSE06 holds. So small a cell can't show a shallow level. A layer's band edges are calculated apart, in the same functional on a k-mesh, and lined up by the potential at its inner atoms. They are the bulk material's, and lack a thin layer's confinement, though a monolayer's are those of the lone sheet. A crystal's have r²SCAN's shift from spin–orbit coupling, which nothing else has, and a glass's lie in the tails of its bands. No energy has vibrations or temperature.", "known_errors": "Against 10 measured activation energies of H₂'s reaction with dangling bonds and of the H's loss, with zero-point terms, HSE06 was 0.35 eV off on average (16% of their size). That missed our marks, but beat predicting no change between like cases. The others' mean misses were: HISS 0.36 eV (17%), r²SCAN 0.39 eV (18%). At the Si and Ge of a channel, its barriers counted from H₂ in the gas were on average 0.33 eV too low (21%), and its energies to free an H atom 0.48 eV too high (18%). Some of the measured barriers count from H₂ dissolved in the oxide, which could move that first error by 0.1 eV (6%) either way. Those are all in Si, SiGe, SiC or SiO₂, and no other material's, passivant's or step's energy was checked. r²SCAN's anharmonic X–H stretches were on average 2.6% from 12 measured ones, some of them on free surfaces. That failed our check, as it did no better between like cases than predicting no change. Against 10 measured levels of dangling bonds at Si and SiC under SiO₂, HSE06 was 0.58 eV off on average (28% of the gap). That failed our check, as it did no better between like cases than predicting no change. On Si its +1/0 levels were on average 0.31 eV too low (28%), and its 0/−1 levels 0.13 eV too high (12%). On SiC those of a C adatom over a second-layer C, which may not be the measured centre, were 2.01 eV too high (62%). Against 46 measured levels of main-group defects in bulk crystals, placed in the middle of such stacks' channels, HSE06 gave a value for 43, and was 0.13 eV off on average (7% of the gap). That missed our marks, but beat predicting no change between like cases. Against 24 measured levels of transition metals placed likewise, HSE06 was 0.18 eV off on average (13% of the gap). That passed our check. Against 9 measured levels in insulators, which are less surely assigned, HSE06 gave a value for 7, and was 0.54 eV off on average (8% of the insulator's calculated gap), mostly too low. That missed our marks, but beat predicting no change between like cases. Against 36 measured valence offsets at insulators, HSE06 was 0.73 eV off on average (36% of their size), mostly too low. That missed our marks, but beat predicting no change between like cases. HSE06's isotropic hyperfine couplings were a median of 22% from 9 measured ones. That missed our marks, but beat predicting no change between like cases. This stack's HSE06 barrier for holes from monoclinic HfO₂ into amorphous SiO₂, as a mean over its interfaces, is 0.44 eV (43%) under the median of 2 laboratories' measurements. A 4×4 k-mesh moved r²SCAN's formation energies of seven defects by up to 0.03 eV (about 1%) in a stack on Si that is 12 Å wide, and a Si vacancy's by 0.18 eV (about 5%) in one of 11 Å. The search for forms had one round unless the method says two, and it can miss a lower one, above all in a glass. After one round, a harder search put some charge over 0.1 eV lower in r²SCAN in 18 of 70 random defects, by 0.55 eV on average (19% of those formation energies) and up to 1.3. After two, a third round did so in 8 of 50 others, by 0.47 eV on average (23% of those formation energies) and up to 1.0. A state with fewer than two unpaired electrons had our DFT code's light search for lower electronic states, and its standard one lowered none of 180 such states. In 139 defects, VASP's r²SCAN levels on the same structures differed by 0.02 eV on average (0.8% of the first layer's HSE06 gap). In 73 cases drawn at random, a wider search from another seed found a passivated form over 0.1 eV lower in r²SCAN for 21, by up to 3.44 eV (74% of its binding energy). In 69 cases, VASP's r²SCAN binding energy on the same structures differed by 0.03 eV on average (0.5%).", "notes": ["In HSE06's charge +3 the passivant has left the vacancy's neighbours, and bonds only to O245. The vacancy has itself moved or spread, so that charge's energies and levels include a rearrangement.", "In HSE06's charge +2 the passivant has left the vacancy's neighbours, and bonds only to O245. The vacancy has itself moved or spread, so that charge's energies and levels include a rearrangement.", "In HSE06's charge −1 the passivated vacancy has moved or spread, by the test that the bare one has. Such a charge's energies and levels include that rearrangement.", "This site's other passivants may count from the higher form, so their energies needn't compare with these.", "The lone interstitial: In HSE06's charge +1 it brings the new bond O88–H268. In HSE06's charge −1 it brings the new bonds Hf23–H268, Hf33–H268 and Hf38–H268.", "Where a charge has rebonded, that goes into its binding and reaction energies too.", "Bare: In HSE06's charge +2, +1, 0, −1 and −2 the form given has rebonded, so that the defect left the site at which it was made, or spread into the glass.", "Bare: In HSE06's charge 0 the defect's rebonding has left Si155 short of a bond, about 5 Å away and 2.5 Å into the amorphous SiO₂ from interface 1, monoclinic HfO₂(001) under amorphous SiO₂. A carrier on such an atom counts as staying at the defect, but the place given and the model of the images don't follow it there. ", "With the passivant: In HSE06's charge +3 and +2 the form given has rebonded, so that the defect left the site at which it was made, or spread into the glass. A level to a charge that stayed includes that rearrangement, which needn't be undone when the carrier returns.", "With the passivant: In HSE06 these atoms have left their sites in the clean stack, by up to 2.3 Å: in charge −1, O245. The energies and levels of such a charge include that rearrangement.", "With the passivant: In charge +3 it lies 1.4 Å into the amorphous SiO₂ from interface 1, monoclinic HfO₂(001) under amorphous SiO₂.", "With the passivant: In charge +2 it lies 1.5 Å into the amorphous SiO₂ from interface 1, monoclinic HfO₂(001) under amorphous SiO₂."], "conventions": "Edges, levels and orbitals count from each functional's own valence edge of monoclinic HfO₂, where that layer comes nearest to the bare defect, though a lone interstitial inside that layer counts from the edge at its own place. A built-in field makes that edge vary with depth, which moves any energy that changes the charge. A binding energy is what it takes to remove the passivant, and a reaction energy is negative where passivation gives energy off. An energy at an edge or at mid-gap has the Fermi level there in monoclinic HfO₂, and each defect in its lowest held charge. Atoms keep their numbers in the clean stack, added ones follow those, and z runs across the layers. Each near atom is at its periodic image nearest the defect, so a bond may cross the cell's edge. An IAO charge is an atom's charge in our DFT code's intrinsic atomic orbitals.", "band_edges_eV": {"HSE06": {"monoclinic HfO₂": {"valence": 0.0, "conduction": 5.68}, "amorphous SiO₂": {"valence": -0.55, "conduction": 6.93}}, "HISS": {"monoclinic HfO₂": {"valence": 0.0, "conduction": 6.51}, "amorphous SiO₂": {"valence": -0.62, "conduction": 7.92}}, "TASK": {"monoclinic HfO₂": {"valence": 0.0, "conduction": 5.51}, "amorphous SiO₂": {"valence": -0.48, "conduction": 8.02}}, "r²SCAN": {"monoclinic HfO₂": {"valence": 0.0, "conduction": 4.58}, "amorphous SiO₂": {"valence": -0.45, "conduction": 5.91}}, "G₀W₀ from HSE06, in the bulk crystal, on HSE06's scale, with no like correction to the defect's levels": {"known_error": "G₀W₀'s edges aren't shown to be better than the hybrids'. It has no vertex terms or vibrations, its gap of Si is 1.41 eV, or 26% over the 1.12 measured at room temperature, and a start from r²SCAN made seven crystals' gaps 6 to 15% narrower.", "monoclinic HfO₂": {"valence": -0.84, "conduction": 5.76}}}, "binding_energy_eV": {"against a free H atom": {"with both in charge +2": {"HSE06": 1.12, "HISS": 1.15, "r²SCAN": 1.18}, "with both in charge +1": {"HSE06": 3.04, "HISS": 3.05, "r²SCAN": 3.12}, "with both in charge 0": {"HSE06": 2.02, "HISS": 2.19, "r²SCAN": 2.13}, "with both in charge −1": {"HSE06": 3.19, "HISS": 3.27, "r²SCAN": 3.21}, "at the valence edge": {"HSE06": 5.05, "HISS": 5.62, "r²SCAN": 4.28}, "at mid-gap": {"HSE06": 2.2, "HISS": 2.36, "r²SCAN": 1.99}, "at the conduction edge": {"HSE06": 2.72, "HISS": 2.7, "r²SCAN": 2.94}}, "against interstitial H, as found at one place 4.7 Å into the monoclinic HfO₂": {"at the conduction edge, where HSE06 gives that the charge −1": {"HSE06": 0.2, "r²SCAN": 0.63}}}, "reaction_energy_at_mid-gap_eV": {"exchanging atoms with H₂ molecules": {"HSE06": 0.06, "HISS": -0.1, "r²SCAN": 0.35}}, "effect on the gap of monoclinic HfO₂": {"bare, it has a deep level in the gap, with a charge that has rebonded; with the passivant, it has a deep level in the gap, with a charge that has rebonded, but in charge +3 the passivant has left the vacancy": ["HSE06", "HISS", "TASK", "r²SCAN"]}, "lowest_held_charges_as_the_Fermi_level_rises_through_that_gap": {"bare": {"HSE06": ["+2", "0", "−2"], "HISS": ["+2", "0", "−2"], "TASK": ["+2", "0", "−2"], "r²SCAN": ["+2", "0"]}, "passivated": {"HSE06": ["+3", "+1", "−1"], "HISS": ["+3", "+1", "−1"], "TASK": ["+3", "+1", "−1"], "r²SCAN": ["+3", "+1", "−1"]}}, "charge_transition_levels_eV": {"bare": {"+2/+1, which are never the lowest together in HSE06": {"HSE06": 4.26, "HISS": 4.83, "TASK": 3.93, "r²SCAN": 3.44}, "+2/0": {"HSE06": 4.01, "HISS": 4.69, "TASK": 3.53, "r²SCAN": 3.21}, "+1/0, which are never the lowest together in HSE06": {"HSE06": 3.76, "HISS": 4.55, "TASK": 3.13, "r²SCAN": 2.97}, "0/−1, which are never the lowest together in HSE06": {"HSE06": 5.67, "HISS": 6.4, "TASK": 5.09, "r²SCAN": 4.86}, "0/−2": {"HSE06": 5.44, "HISS": 6.17, "TASK": 5.01, "r²SCAN": 4.68}, "−1/−2, which are never the lowest together in HSE06": {"HSE06": 5.21, "HISS": 5.95, "TASK": 4.94, "r²SCAN": 4.49}}, "passivated": {"+3/+2, which are never the lowest together in HSE06": {"HSE06": 3.92, "HISS": 4.47, "TASK": 3.64, "r²SCAN": 3.1}, "+3/+1": {"HSE06": 3.13, "HISS": 3.7, "TASK": 2.63, "r²SCAN": 2.3}, "+2/+1, which are never the lowest together in HSE06": {"HSE06": 2.34, "HISS": 2.94, "TASK": 1.62, "r²SCAN": 1.5}, "+1/0, which are never the lowest together in HSE06": {"HSE06": 4.78, "HISS": 5.41, "TASK": 4.18, "r²SCAN": 3.96}, "+1/−1": {"HSE06": 4.64, "HISS": 5.36, "TASK": 4.08, "r²SCAN": 3.87}, "0/−1, which are never the lowest together in HSE06": {"HSE06": 4.49, "HISS": 5.32, "TASK": 3.98, "r²SCAN": 3.78}}}, "agreement_of_the_functionals": {"spread_of_the_binding_energy_at_mid-gap": "0.37 eV, or 17% of HSE06's binding energy", "all_give_the_reaction_with_the_elements_one_sign": false}, "bare_at_mid-gap_in_HSE06": [{"charge": "+2", "net_spin_moment_mu_B": 0, "atoms": [{"atom": "Hf43", "bonds_angstrom": {"O241": 2.038, "O93": 2.083, "O111": 2.142, "O108": 2.204, "O133": 2.209, "O253": 2.316, "O141": 2.342}, "iao_charge": 1.64, "iao_charge_in_the_clean_stack": 1.63}, {"atom": "Hf47", "bonds_angstrom": {"O245": 1.976, "O265": 2.081, "O241": 2.086, "O117": 2.098, "O138": 2.203, "O105": 2.307}, "iao_charge": 1.64, "iao_charge_in_the_clean_stack": 1.64}, {"atom": "Hf37", "bonds_angstrom": {"O89": 2.01, "O93": 2.066, "O72": 2.117, "O105": 2.138, "O67": 2.237, "O116": 2.243, "O241": 2.395}, "iao_charge": 1.58, "iao_charge_in_the_clean_stack": 1.57}, {"atom": "Hf42", "bonds_angstrom": {"O122": 1.991, "O109": 2.027, "O92": 2.049, "O244": 2.101, "O233": 2.143, "O114": 2.15}, "iao_charge": 1.56, "iao_charge_in_the_clean_stack": 1.53}, {"atom": "O241", "bonds_angstrom": {"Hf43": 2.038, "Hf47": 2.086, "Hf37": 2.395}, "bond_angles_degrees": [97.9, 106.3, 155.3], "iao_charge": -0.8, "iao_charge_in_the_clean_stack": -0.69}], "distances_across_the_defect_angstrom": {"Hf43–Hf37": 3.35, "Hf47–Hf37": 3.59, "Hf43–Hf47": 4.03}, "new_bonds_angstrom": {"Hf37–O241": 2.4, "Hf43–O241": 2.04}, "broken_bonds_angstrom": {"Hf42–O241": 4.53}, "largest_move_of_a_host_atom_angstrom": {"within 5 Å": 2.78, "beyond": 0.25}, "localised_orbitals": [{"eV": 5.4, "spin": "both", "filling": 0.0, "share_on_the_near_atoms": 0.52, "largest_shares": {"Hf47": 0.11, "Hf41": 0.1, "Hf43": 0.08, "Hf42": 0.07}}], "included_correction_for_periodic_images_eV": 0.19}], "passivated_in_HSE06": [{"charge": "+3", "net_spin_moment_mu_B": 0, "atoms": [{"atom": "H268", "bonds_angstrom": {"O245": 0.966}, "iao_charge": 0.43}, {"atom": "Hf42", "bonds_angstrom": {"O122": 1.993, "O109": 2.023, "O92": 2.049, "O244": 2.106, "O114": 2.143, "O233": 2.145}, "iao_charge": 1.56, "iao_charge_in_the_clean_stack": 1.53}, {"atom": "O241", "bonds_angstrom": {"Hf47": 2.024, "Hf43": 2.034, "Hf37": 2.79}, "bond_angles_degrees": [89.9, 94.8, 172.6], "iao_charge": -0.8, "iao_charge_in_the_clean_stack": -0.69}], "new_bonds_angstrom": {"Hf37–O241": 2.79, "Hf43–O241": 2.03, "O245–H268": 0.97}, "broken_bonds_angstrom": {"Hf42–O241": 4.4}, "largest_move_of_a_host_atom_angstrom": {"within 5 Å": 2.58, "beyond": 0.37}, "included_correction_for_periodic_images_eV": 0.46, "near_atoms_angstrom": {"O241": [-0.04, 0.33, -0.49], "Hf47": [1.93, 0.62, -0.12], "Hf43": [-2.03, -0.06, -0.62], "H268": [0.33, 0.65, 2.13], "O245": [1.22, 1.01, 2.03], "O253": [-1.72, -2.18, 0.29], "O105": [2.16, -0.65, -1.81], "O265": [2.68, -1.1, 0.75], "O93": [-1.58, -1.15, -2.34], "Hf37": [0.36, -0.89, -2.97], "O145": [0.93, -2.89, 0.73], "O141": [-2.73, 1.7, 0.73], "O116": [0.64, -2.78, -1.81], "O108": [-2.33, 1.71, -1.88], "O133": [-3.44, -0.62, 0.98], "Hf41": [2.55, -2.56, -0.74], "O89": [-0.09, 0.96, -3.6], "O92": [0.65, 3.32, -2.3], "O244": [-1.09, 4.39, 0.76], "Hf42": [0.22, 4.71, -0.86], "O114": [-1.63, 4.22, -1.82], "O233": [0.45, -5.26, 0.54], "O122": [2.2, 4.83, -1.05], "O109": [-0.15, -5.22, -2.04]}}, {"charge": "+2", "net_spin_moment_mu_B": 1, "atoms": [{"atom": "H268", "bonds_angstrom": {"O245": 0.964}, "iao_charge": 0.43}, {"atom": "Hf47", "bonds_angstrom": {"O117": 2.049, "O241": 2.055, "O138": 2.171, "O265": 2.182, "O105": 2.207, "O245": 2.373}, "iao_charge": 1.44, "iao_charge_in_the_clean_stack": 1.64}, {"atom": "Hf42", "bonds_angstrom": {"O122": 1.992, "O92": 2.064, "O244": 2.133, "O114": 2.172, "O233": 2.18, "O109": 2.201}, "iao_charge": 1.4, "iao_charge_in_the_clean_stack": 1.53}, {"atom": "O241", "bonds_angstrom": {"Hf43": 2.032, "Hf47": 2.055, "Hf37": 2.461}, "bond_angles_degrees": [96.6, 102.4, 160.8], "iao_charge": -0.79, "iao_charge_in_the_clean_stack": -0.69}], "new_bonds_angstrom": {"Hf37–O241": 2.46, "Hf43–O241": 2.03, "O245–H268": 0.96}, "broken_bonds_angstrom": {"Hf42–O241": 4.37}, "largest_move_of_a_host_atom_angstrom": {"within 5 Å": 2.79, "beyond": 0.14}, "hirshfeld_spins": {"Hf47": 0.38, "Hf42": 0.35}, "hyperfine_couplings_MHz": [{"atom": "Hf42", "isotope": "Hf-177", "isotropic": 275.4, "principal_values": [263.3, 266.0, 296.9]}, {"atom": "Hf47", "isotope": "Hf-177", "isotropic": 258.7, "principal_values": [245.1, 249.0, 281.9]}, {"atom": "O92", "isotope": "O-17", "isotropic": -15.2, "principal_values": [-21.8, -12.0, -11.7]}, {"atom": "O244", "isotope": "O-17", "isotropic": -13.6, "principal_values": [-16.1, -12.5, -12.1]}], "localised_orbitals": [{"eV": 2.83, "spin": "up", "filling": 1.0, "share_on_the_near_atoms": 0.45, "largest_shares": {"Hf47": 0.31, "Hf42": 0.28, "O92": 0.06, "O241": 0.05}}], "included_correction_for_periodic_images_eV": 0.26}, {"charge": "+1", "net_spin_moment_mu_B": 0, "atoms": [{"atom": "H268", "bonds_angstrom": {"Hf43": 2.075, "Hf47": 2.21}, "bond_angles_degrees": [151.9], "iao_charge": -0.37}], "new_bonds_angstrom": {"Hf43–H268": 2.07, "Hf47–H268": 2.21}, "largest_move_of_a_host_atom_angstrom": {"within 5 Å": 0.2, "beyond": 0.06}, "included_correction_for_periodic_images_eV": 0.04}, {"charge": "0", "net_spin_moment_mu_B": 1, "atoms": [{"atom": "H268", "bonds_angstrom": {"Hf43": 2.008, "Hf47": 2.022}, "bond_angles_degrees": [146.1], "iao_charge": -0.33}, {"atom": "Hf43", "bonds_angstrom": {"H268": 2.008, "O93": 2.053, "O108": 2.112, "O111": 2.169, "O253": 2.248, "O141": 2.368}, "iao_charge": 1.33, "iao_charge_in_the_clean_stack": 1.63}, {"atom": "O133", "bonds_angstrom": {"Si157": 1.62, "Si171": 1.635, "Hf50": 2.544}, "bond_angles_degrees": [88.2, 93.1, 172.0], "iao_charge": -0.9, "iao_charge_in_the_clean_stack": -0.87}, {"atom": "Si171", "bonds_angstrom": {"O142": 1.569, "O135": 1.63, "O253": 1.634, "O133": 1.635}, "bond_angles_degrees": [99.8, 100.5, 108.0, 109.5, 114.4, 121.3], "iao_charge": 1.78, "iao_charge_in_the_clean_stack": 1.77}, {"atom": "O248", "bonds_angstrom": {"Si189": 1.619, "Hf48": 2.029}, "bond_angles_degrees": [128.2], "iao_charge": -0.88, "iao_charge_in_the_clean_stack": -0.88}], "new_bonds_angstrom": {"Hf43–H268": 2.01, "Hf47–H268": 2.02, "O133–Si171": 1.64}, "broken_bonds_angstrom": {"Hf43–O133": 2.91, "Si171–O248": 2.69}, "largest_move_of_a_host_atom_angstrom": {"within 5 Å": 0.73, "beyond": 0.29}, "hirshfeld_spins": {"Hf43": 0.5, "Hf37": 0.23}, "hyperfine_couplings_MHz": [{"atom": "Hf37", "isotope": "Hf-177", "isotropic": 63.4, "principal_values": [50.4, 57.0, 82.8]}, {"atom": "Hf43", "isotope": "Hf-177", "isotropic": 50.3, "principal_values": [29.0, 55.3, 66.5]}, {"atom": "H268", "isotope": "H-1", "isotropic": 7.4, "principal_values": [-4.0, 8.6, 17.7]}, {"atom": "O89", "isotope": "O-17", "isotropic": -9.3, "principal_values": [-13.2, -7.7, -7.1]}], "localised_orbitals": [{"eV": 3.48, "spin": "up", "filling": 1.0, "share_on_the_near_atoms": 0.91, "largest_shares": {"Hf43": 0.38, "Hf37": 0.16, "H268": 0.15, "O93": 0.08}}, {"eV": 5.57, "spin": "down", "filling": 0.0, "share_on_the_near_atoms": 0.85, "largest_shares": {"Hf43": 0.28, "Hf37": 0.19, "H268": 0.14, "O93": 0.06}}], "included_correction_for_periodic_images_eV": 0.0}, {"charge": "−1", "net_spin_moment_mu_B": 0, "atoms": [{"atom": "H268", "bonds_angstrom": {"Hf43": 1.906, "Hf37": 1.988}, "bond_angles_degrees": [114.7], "iao_charge": -0.26}, {"atom": "Hf47", "bonds_angstrom": {"O241": 1.921, "O245": 1.925, "O265": 2.238, "O138": 2.287, "Si155": 2.76}, "iao_charge": 1.39, "iao_charge_in_the_clean_stack": 1.64}, {"atom": "O105", "bonds_angstrom": {"Hf37": 2.065, "Hf41": 2.118, "Hf31": 2.136}, "bond_angles_degrees": [107.0, 108.3, 134.7], "iao_charge": -0.78, "iao_charge_in_the_clean_stack": -0.79}, {"atom": "O117", "bonds_angstrom": {"Hf45": 2.057, "Hf31": 2.094, "Hf36": 2.163}, "bond_angles_degrees": [107.2, 114.6, 116.6], "iao_charge": -0.78, "iao_charge_in_the_clean_stack": -0.84}, {"atom": "Si155", "bonds_angstrom": {"O199": 1.624, "O197": 1.664, "O256": 1.67, "Hf47": 2.76}, "bond_angles_degrees": [100.0, 104.4, 104.5, 107.6, 108.4, 130.4], "iao_charge": 1.2, "iao_charge_in_the_clean_stack": 1.82}, {"atom": "O245", "bonds_angstrom": {"Hf47": 1.925, "Hf43": 1.986}, "bond_angles_degrees": [134.3], "iao_charge": -0.71, "iao_charge_in_the_clean_stack": -0.86}, {"atom": "Si171", "bonds_angstrom": {"O142": 1.581, "O135": 1.617, "O253": 1.631, "O133": 1.632}, "bond_angles_degrees": [99.7, 104.3, 108.0, 108.9, 114.0, 119.7], "iao_charge": 1.78, "iao_charge_in_the_clean_stack": 1.77}, {"atom": "O248", "bonds_angstrom": {"Si189": 1.615, "Hf48": 2.036}, "bond_angles_degrees": [128.7], "iao_charge": -0.88, "iao_charge_in_the_clean_stack": -0.88}], "new_bonds_angstrom": {"Hf37–H268": 1.99, "Hf43–O245": 1.99, "Hf43–H268": 1.91, "Hf47–Si155": 2.76, "Hf50–O98": 2.4, "O133–Si171": 1.63}, "broken_bonds_angstrom": {"Hf47–O105": 3.37, "Hf47–O117": 3.43, "Si155–O245": 3.68, "Si171–O248": 2.78}, "largest_move_of_a_host_atom_angstrom": {"within 5 Å": 2.25, "beyond": 0.57}, "localised_orbitals": [{"eV": 0.54, "spin": "both", "filling": 1.0, "share_on_the_near_atoms": 0.86, "largest_shares": {"H268": 0.29, "O245": 0.28, "O93": 0.06, "O105": 0.06}}, {"eV": 1.6, "spin": "both", "filling": 1.0, "share_on_the_near_atoms": 0.29, "largest_shares": {"Si155": 0.41, "Hf47": 0.23, "O197": 0.08, "O256": 0.06}}], "included_correction_for_periodic_images_eV": 0.02}], "hydrogen's_vibrations_in_r²SCAN": {"charge": "+3", "stretches_with_only_that_bond's_atoms_moving_per_cm": [{"bond": "O245–H268", "length_angstrom": 0.969, "with_H": {"harmonic": 3727, "anharmonic_fundamental": 3563}, "with_D": {"harmonic": 2713, "anharmonic_fundamental": 2625}}], "harmonic_modes_of_its_H_with_all_other_atoms_held_per_cm": [434, 1073, 3626], "their_zero_point_energy_eV": {"H": 0.318, "D": 0.225}}, "higher_forms_with_the_passivant": {"charge +3": {"r²SCAN": [{"eV_higher": 0.32, "net_spin_moment_mu_B": 0, "new_bonds_angstrom": {"Hf37–O241": 2.36, "Hf43–O241": 2.05, "O89–H268": 0.97}, "broken_bonds_angstrom": {"Hf42–O241": 4.53}}, {"eV_higher": 0.63, "net_spin_moment_mu_B": 0, "new_bonds_angstrom": {"Hf43–O241": 2.19, "O241–H268": 0.98}, "broken_bonds_angstrom": {"Hf42–O241": 4.16}}, {"eV_higher": 0.75, "net_spin_moment_mu_B": 0, "new_bonds_angstrom": {"Hf37–O241": 2.41, "Hf43–O241": 2.05, "O93–H268": 0.97}, "broken_bonds_angstrom": {"Hf42–O241": 4.52}}]}, "charge +1": {"r²SCAN": [{"eV_higher": 0.19, "net_spin_moment_mu_B": 0, "new_bonds_angstrom": {"Hf37–H268": 2.44, "Hf43–H268": 2.04, "Hf47–H268": 2.22, "O133–Si171": 1.68}, "broken_bonds_angstrom": {"Si171–O248": 2.63}}, {"eV_higher": 1.26, "net_spin_moment_mu_B": 0, "new_bonds_angstrom": {"Hf43–O241": 2.11, "Hf43–H268": 2.09, "Hf47–H268": 2.08}, "broken_bonds_angstrom": {"Hf42–O241": 3.16}}, {"eV_higher": 1.75, "net_spin_moment_mu_B": 0, "new_bonds_angstrom": {"Hf43–O245": 2.16, "Hf47–Si155": 2.99, "O133–Si171": 1.68, "O245–H268": 0.98}, "broken_bonds_angstrom": {"Si155–O245": 4.04, "Si171–O248": 2.6}}, {"eV_higher": 1.95, "net_spin_moment_mu_B": 0, "new_bonds_angstrom": {"O241–H268": 0.97}}, {"eV_higher": 2.07, "net_spin_moment_mu_B": 0, "new_bonds_angstrom": {"O245–H268": 0.97}}, {"eV_higher": 3.22, "net_spin_moment_mu_B": 0, "new_bonds_angstrom": {"O93–H268": 0.97}}]}, "charge 0": {"r²SCAN": [{"eV_higher": 0.21, "net_spin_moment_mu_B": 1, "new_bonds_angstrom": {"Hf43–H268": 2.03, "Hf47–H268": 2.03}}, {"eV_higher": 0.24, "net_spin_moment_mu_B": 1, "new_bonds_angstrom": {"Hf37–H268": 2.46, "Hf43–H268": 2.03, "Hf47–H268": 2.16}}, {"eV_higher": 0.86, "net_spin_moment_mu_B": 1, "new_bonds_angstrom": {"Hf37–H268": 2.34, "Hf43–O241": 2.15, "Hf43–H268": 1.97, "Hf47–H268": 2.16, "O133–Si171": 1.63}, "broken_bonds_angstrom": {"Hf43–O133": 3.13, "Si171–O248": 2.83}}, {"eV_higher": 1.05, "net_spin_moment_mu_B": 1, "new_bonds_angstrom": {"Hf37–H268": 2.05, "Hf43–O245": 1.96, "Hf43–H268": 1.99, "Hf47–H268": 2.19, "O133–Si171": 1.64}, "broken_bonds_angstrom": {"Hf43–O133": 2.91, "Si155–O245": 4.0, "Si171–O248": 2.78}}, {"eV_higher": 2.36, "net_spin_moment_mu_B": 1, "new_bonds_angstrom": {"O245–H268": 0.98}}, {"eV_higher": 3.55, "net_spin_moment_mu_B": 1, "new_bonds_angstrom": {"O93–H268": 0.97}}]}, "charge −1": {"HSE06": [{"eV_higher": 0.22, "net_spin_moment_mu_B": 0, "new_bonds_angstrom": {"Hf43–H268": 1.94, "Hf47–H268": 2.04, "O133–Si171": 1.63}, "broken_bonds_angstrom": {"Hf43–O133": 2.92, "Si171–O248": 2.71}}], "r²SCAN": [{"eV_higher": 0.2, "net_spin_moment_mu_B": 0, "new_bonds_angstrom": {"Hf43–H268": 1.93, "Hf47–H268": 2.04, "O133–Si171": 1.63}, "broken_bonds_angstrom": {"Hf43–O133": 2.93, "Si171–O248": 2.73}}, {"eV_higher": 0.49, "net_spin_moment_mu_B": 0, "new_bonds_angstrom": {"Hf43–H268": 1.94, "Hf47–H268": 2.06}}, {"eV_higher": 1.58, "net_spin_moment_mu_B": 0, "new_bonds_angstrom": {"Hf43–O245": 2.12, "Hf47–Si155": 2.95, "O133–Si171": 1.64, "O245–H268": 0.97}, "broken_bonds_angstrom": {"Hf43–O133": 2.83, "Si155–O245": 3.34, "Si171–O248": 2.78}}, {"eV_higher": 4.59, "net_spin_moment_mu_B": 0, "new_bonds_angstrom": {"O93–H268": 0.98}}]}}, "charges_tried_and_not_held_with_the_passivant": {"r²SCAN": {"+4": "a hole lay in the stack's own filled states, wholly or in part"}}, "run_times": ["r²SCAN relaxation in our DFT code, 86 runs (266 to 268 atoms): 113 to 3,171 s each on 16 vCPUs (AMD EPYC, AMD EPYC 9755, Intel Xeon, Intel Xeon 6975P-C).", "search of the defect's forms with the learned potential PET-MAD, 6 runs (266 to 268 atoms): 172 to 356 s each on 16 vCPUs (AMD EPYC, Intel Xeon).", "r²SCAN single point with a search for lower states in our DFT code, 15 runs (266 to 268 atoms): 174 to 789 s each on 32 vCPUs (AMD EPYC, Intel Xeon).", "r²SCAN rough single points on the proposed forms in our DFT code, 10 runs (266 to 268 atoms): 92 to 357 s each on 16 vCPUs (AMD EPYC, AMD EPYC 9R45, Intel Xeon).", "relaxations with a learned potential, and not DFT, 24 runs (266 to 268 atoms): 5 to 18 s each on one shared H100.", "HSE06 relaxation in our DFT code, 8 runs (267 atoms): 392 to 1,047 s each on 32 vCPUs (AMD EPYC, Intel Xeon).", "HSE06 single point with a search for lower states in our DFT code, 6 runs (266 to 268 atoms): 60 to 66 s each on one H200.", "HSE06 relaxation in our DFT code, 10 runs (266 to 268 atoms): 22 to 52 s each on one H200.", "HSE06 single point with a search for lower states in our DFT code, 10 runs (266 to 268 atoms): 61 to 84 s each on one H100.", "HSE06 single point with a search for lower states in our DFT code, 5 runs (267 atoms): 1,566 to 3,124 s each on 32 vCPUs (AMD EPYC, Intel Xeon).", "r²SCAN relaxation in our DFT code, 26 runs (266 to 267 atoms): 14 to 37 s each on one H100.", "r²SCAN single point with a search for lower states in our DFT code, 7 runs (266 to 267 atoms): 19 to 32 s each on one H100.", "HSE06 relaxation in our DFT code, 7 runs (266 to 267 atoms): 23 to 63 s each on one H100.", "HISS single point with a search for lower states in our DFT code, 10 runs (266 to 267 atoms): 81 to 107 s each on one H100.", "HISS single point with a search for lower states in our DFT code (267 atoms): 89 s on one H200.", "TASK single point with a search for lower states in our DFT code, 10 runs (266 to 267 atoms): 20 to 32 s each on one H100.", "TASK single point with a search for lower states in our DFT code (267 atoms): 20 s on one H200.", "r²SCAN displacements of hydrogen in our DFT code (267 atoms): 1,312 s on 16 vCPUs (Intel Xeon 6975P-C)."]}